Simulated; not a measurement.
{"formula": "YPt3", "space_group": "Pm-3m", "property": "surface energy and work function", "of": {"face": "(1 0 0)", "termination": "half a plane of Pt, with YPt at 2.05 Å beneath it as cut"}, "method": {"name": "r²SCAN on a slab", "program": "dft", "known_error": "In our r²SCAN tests, work functions were 0.2 eV too low on average and up to 0.7 (37 faces of 16 crystals), and five elements' mean surface energies within 21% of measurement; compounds' are untested."}, "notes": ["The surface stress is rough: in our test on one face of a metal, it went from 0.8 to 1.9 N/m with the mesh and the thickness.", "The cut leaves half of one plane on each side, and a face that ends in a whole plane can have very different values.", "The cut breaks 35.8 Pt–Pt (2.90 Å) and 23.8 Y–Pt (2.90 Å) bonds per nm², for the two new faces together.", "The slab is bare and stoichiometric. A learned potential (PET-OMat) chose its cut and starting positions, from which r²SCAN relaxed it. A reconstruction may have been missed, and no other thickness was tried.", "The values leave out spin–orbit coupling."], "values": {"surface_energy_J_per_m2": 2.02, "work_function_eV": 4.72, "tensile_surface_stress_averaged_over_directions_N_per_m": 0.8, "outer_atoms_move_out_from_slab_middle_A": {"Pt": -0.23}}, "structure": {"cell": {"a": 4.096}, "sites": [["Y", "1a", 0, 0, 0], ["Pt", "3c", 0, 0.5, 0.5]], "relaxed_in": "r²SCAN", "starting_structure": "a measured one from the Crystallography Open Database", "slab": {"atoms": 32, "thickness_A": 16.4, "surface_cell": {"a": 5.79, "b": 5.79, "gamma": 90.0}}}, "ground_state": {"method": "r²SCAN", "program": "dft", "energy_above_hull_meV_per_atom": 0, "magnetic_order": "none"}, "notes_on_the_results": {"notes": ["Another cut of this face gives 1.94 J/m², as the mean of its two sides."]}, "run_times": {"this_property": ["The learned potential PET-OMat, first guess at the structure, which DFT may not use (4 atoms): 13 s on 4 vCPUs (Intel Xeon).", "The learned potential PET-OMat, screening and relaxations of candidate slabs, 3 runs (at most 112 atoms): from 24 s (1 face) to 87 s (8 faces) on 16 vCPUs, summing to 2.3 min.", "r²SCAN relaxation in a fixed cell, 2 runs (cell with vacuum, 4 steps): 49 s (28 atoms, 49 k-points) and 1.9 min (40 atoms, 35 k-points) on 4 vCPUs.", "r²SCAN relaxation in a fixed cell, 3 runs (cell with vacuum, 4 steps): from 14 s (16 atoms, 81 k-points) to 33 s (32 atoms, 49 k-points) on 16 vCPUs (AMD EPYC), summing to 73 s.", "r²SCAN single point, 6 runs: from 16 s (4 atoms, 3,136 k-points) to 57 s (8 atoms, 1,610 k-points) on 4 vCPUs, summing to 3.2 min.", "r²SCAN single point, 3 runs (cell with vacuum): from 16 s (16 atoms, 196 k-points) to 54 s (32 atoms, 100 k-points) on 16 vCPUs (AMD EPYC), summing to 1.7 min.", "r²SCAN single point (40 atoms, 70 k-points, cell with vacuum): 4 s on one H100 GPU.", "Together these used 1.8 vCPU-hours and 4 s of an H100.", "These runs were for 5 cuts of its faces together."]}}